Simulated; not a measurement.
{"material": "monolayer WSSe (Se side down) on PtTe₂", "family": "contacts to monolayer semiconductors", "design": {"channel": "Se-down-WSSe", "contact": "PtTe2", "face": null}, "system": "monolayer WSSe (Se side down) on PtTe₂", "channel": "WSSe (Se side down)", "contact": "PtTe₂", "contact_structure": "1T", "contact_face": "(0001)", "method": "One unstrained sheet on a slab of the contact, relaxed in r²SCAN+rVV10 by our DFT code, with 0.1 eV of Gaussian smearing, from a structure that the learned potential PET-MAD had chosen and relaxed. The free sheet's HSE06 band edges, with spin–orbit shifts from r²SCAN in VASP, are placed by the electrostatic potential at the sheet's innermost atoms. The values are the cells' weighted mean.", "check_against_measurements": {"summary": "Against published spectra of 18 monolayers on clean conductors (such as those of Bruix et al.), hole barriers were 0.20 eV off (root mean square, and 0.64 at worst), and the change from one channel to another 0.13 eV off, while three monolayer transistors' electron barriers (Xing et al. and Liu et al.) were 0.16 to 0.63 eV under the calculated ones. The change from one contact to another is much less sure: in those spectra it was 0.23 eV off, no better than predicting no change (0.20), and in devices, mostly of thicker flakes that were calculated as one sheet, it was 0.34 eV off against 0.42, a gain that rests on one laboratory's series, with only 5 of 14 large calculated changes measured at half their size or more. One more measured contact gave no result, as its relaxation didn't settle. A later comparison, with one spectrum each of MoSSe, WSSe, PtTe₂, phosphorene, arsenene and PbI₂ (such as that of Sakano et al.), was worse: their hole barriers were 0.38 eV off (0.73 for phosphorene), and a change of channel 0.41 eV, against 0.73 for predicting none. Beyond those, only the dichalcogenides of Mo and W, PtSe₂, InSe and GaSe were compared. The other properties, the metallic compounds and most of the other contacts weren't.", "properties": {"electron barrier": {"bar": "missed, with an error of 0.23 eV in a change of contact in spectra, against 0.20 for predicting no change, though it met the bar in devices and, over all the spectra, for a change of channel", "least_change_taken_as_resolved": "0.45 eV"}, "hole barrier": {"bar": "missed, with an error of 0.23 eV in a change of contact in spectra, against 0.20 for predicting no change, though it met the bar in devices and, over all the spectra, for a change of channel", "least_change_taken_as_resolved": "0.45 eV"}}, "failed": {"a barrier's change between two contacts, against spectra": "an error in a change of 0.23 eV, against a bar of 0.40 and 0.20 for predicting no change, though it beat that against devices"}}, "limits": "This is an ideal, clean and static contact to an undoped sheet, unlike a metal that is evaporated straight onto one. The free sheet's edges are moved rigidly, which leaves out the contact's screening of the gap and the mixing of their states. Barriers read from transistors can be far lower. Only pure Fe, Co and Ni have spin, and no charge density wave is looked for, though a contact's free top layer can relax into one. The sheet can shift one thin slab's work function by up to about 0.3 eV.", "notes": ["its edges are moved with the potential at its middle, so once carriers enter a band that lies on one side, the barriers can be off by about 0.3 eV"], "definitions": "The electron barrier is the sheet's conduction edge less the Fermi level, and the hole barrier the Fermi level less its valence edge. The spacing is between the two facing planes of atoms. The work of separation parts the two without letting either relax.", "free_sheet": {"structure": "Janus 2H", "lattice_A": [3.233, 3.233], "ionisation_energy_eV": 5.216, "electron_affinity_eV": 3.286}, "values": {"electron_barrier_eV": 1.047, "hole_barrier_eV": 0.883, "work_function_of_slab_underside_eV": 4.392, "vacuum_level_change_on_adding_sheet_eV": 0.666, "rigid_work_of_separation_J_per_m2": 0.281, "spacing_between_outer_planes_A": 3.573}, "cells": [{"contact_thickness": "2 layers", "contact_strains": [-0.0001, -0.0001], "area_A2": 226.3, "weight": 1, "values": {"electron_barrier_eV": 1.047, "hole_barrier_eV": 0.883, "work_function_of_slab_underside_eV": 4.392, "vacuum_level_change_on_adding_sheet_eV": 0.666, "rigid_work_of_separation_J_per_m2": 0.281, "spacing_between_outer_planes_A": 3.573}, "largest_force_eV_per_A": 0.003, "structure_from_learned_potential": {"cell_A": [[16.165, 0.0, 0.0], [-8.082, 13.999, 0.0], [0.0, 0.0, 29.17]], "symbols": ["W", "S", "Se", "W", "S", "Se", "W", "S", "Se", "W", "S", "Se", "W", "S", "Se", "W", "S", "Se", "W", "S", "Se", "W", "S", "Se", "W", "S", "Se", "W", "S", "Se", "W", "S", "Se", "W", "S", "Se", "W", "S", "Se", "W", "S", "Se", "W", "S", "Se", "W", "S", "Se", "W", "S", "Se", "W", "S", "Se", "W", "S", "Se", "W", "S", "Se", "W", "S", "Se", "W", "S", "Se", "W", "S", "Se", "W", "S", "Se", "W", "S", "Se", "Te", "Te", "Te", "Te", "Te", "Te", "Te", "Te", "Te", "Te", "Te", "Te", "Te", "Te", "Te", "Te", "Pt", "Pt", "Pt", "Pt", "Pt", "Pt", "Pt", "Pt", "Pt", "Pt", "Pt", "Pt", "Pt", "Pt", "Pt", "Pt", "Te", "Te", "Te", "Te", "Te", "Te", "Te", "Te", "Te", "Te", "Te", "Te", "Te", "Te", "Te", "Te", "Te", "Te", "Te", "Te", "Te", "Te", "Te", "Te", "Te", "Te", "Te", "Te", "Te", "Te", "Te", "Te", "Pt", "Pt", "Pt", "Pt", "Pt", "Pt", "Pt", "Pt", "Pt", "Pt", "Pt", "Pt", "Pt", "Pt", "Pt", "Pt", "Te", "Te", "Te", "Te", "Te", "Te", "Te", "Te", "Te", "Te", "Te", "Te", "Te", "Te", "Te", "Te"], "positions_A": [[6.853, 5.372, 20.556], [6.878, 7.227, 22.105], [6.824, 7.251, 18.877], [5.238, 8.171, 20.616], [5.257, 10.048, 22.134], [5.215, 10.024, 18.909], [3.621, 10.97, 20.618], [3.625, 12.863, 22.108], [3.618, 12.803, 18.88], [2.005, 13.769, 20.56], [2.004, 15.652, 22.062], [2.008, 15.616, 18.832], [0.388, 16.57, 20.522], [0.4, 18.43, 22.061], [0.374, 18.447, 18.83], [10.088, 5.371, 20.523], [10.086, 7.227, 22.071], [10.091, 7.251, 18.842], [8.47, 8.171, 20.551], [8.482, 10.037, 22.084], [8.458, 10.037, 18.855], [6.854, 10.971, 20.57], [6.861, 12.847, 22.085], [6.848, 12.825, 18.855], [5.238, 13.77, 20.553], [5.228, 15.642, 22.072], [5.252, 15.631, 18.843], [3.622, 16.57, 20.525], [3.608, 18.429, 22.064], [3.642, 18.447, 18.833], [13.322, 5.372, 20.562], [13.296, 7.228, 22.111], [13.356, 7.25, 18.884], [11.705, 8.171, 20.555], [11.692, 10.038, 22.087], [11.723, 10.036, 18.857], [10.087, 10.971, 20.542], [10.088, 12.837, 22.071], [10.09, 12.837, 18.84], [8.471, 13.771, 20.542], [8.466, 15.627, 22.086], [8.48, 15.651, 18.856], [6.855, 16.571, 20.555], [6.834, 18.42, 22.11], [6.884, 18.459, 18.883], [16.554, 5.372, 20.62], [16.54, 7.229, 22.17], [16.575, 7.249, 18.945], [14.938, 8.171, 20.622], [14.919, 10.049, 22.138], [14.964, 10.022, 18.913], [13.321, 10.97, 20.573], [13.315, 12.848, 22.086], [13.331, 12.822, 18.856], [11.704, 13.77, 20.542], [11.71, 15.627, 22.084], [11.698, 15.65, 18.855], [10.088, 16.571, 20.571], [10.089, 18.415, 22.136], [10.088, 18.466, 18.911], [19.786, 5.372, 20.616], [19.803, 7.229, 22.167], [19.768, 7.249, 18.942], [18.17, 8.171, 20.659], [18.171, 10.055, 22.169], [18.171, 10.014, 18.943], [16.555, 10.97, 20.62], [16.55, 12.864, 22.109], [16.561, 12.801, 18.881], [14.937, 13.769, 20.553], [14.946, 15.643, 22.07], [14.928, 15.629, 18.84], [13.32, 16.571, 20.551], [13.342, 18.421, 22.105], [13.294, 18.459, 18.877], [12.13, 0.009, 15.334], [10.105, 3.503, 15.345], [8.079, 0.01, 15.334], [8.092, 7.003, 15.336], [6.067, 3.496, 15.335], [4.037, -0.0, 15.319], [6.078, 10.511, 15.32], [4.052, 6.997, 15.321], [2.022, 3.485, 15.32], [0.008, -0.001, 15.319], [2.022, 10.513, 15.32], [-0.008, 6.997, 15.319], [-2.022, 3.496, 15.334], [-2.034, 10.511, 15.32], [-4.047, 7.003, 15.335], [-6.06, 10.51, 15.319], [10.105, 1.172, 13.956], [8.086, 4.669, 13.956], [6.065, 1.171, 13.945], [6.068, 8.169, 13.946], [4.046, 4.666, 13.946], [2.023, 1.167, 13.927], [4.045, 11.673, 13.945], [2.023, 8.17, 13.946], [0.0, 4.667, 13.945], [14.146, 1.17, 13.944], [0.0, 11.673, 13.945], [-2.022, 8.169, 13.945], [12.124, 4.669, 13.956], [-4.041, 11.67, 13.927], [10.105, 8.168, 13.945], [8.087, 11.67, 13.927], [2.022, 12.84, 12.585], [8.086, 2.338, 12.588], [-2.017, 12.839, 12.573], [6.066, 5.835, 12.586], [4.046, 2.338, 12.573], [-6.061, 12.836, 12.558], [4.044, 9.337, 12.583], [2.022, 5.835, 12.583], [-0.003, 2.337, 12.573], [6.06, 12.839, 12.573], [0.0, 9.337, 12.583], [-2.022, 5.835, 12.585], [12.122, 2.338, 12.588], [-4.042, 9.333, 12.573], [10.104, 5.834, 12.588], [8.085, 9.332, 12.574], [12.124, 0.0, 9.754], [10.103, 3.5, 9.754], [8.082, 0.0, 9.754], [8.082, 7.0, 9.754], [6.062, 3.5, 9.754], [4.041, 0.0, 9.754], [6.062, 10.5, 9.754], [4.041, 7.0, 9.754], [2.021, 3.5, 9.754], [0.0, 0.0, 9.754], [2.021, 10.5, 9.754], [0.0, 7.0, 9.754], [-2.021, 3.5, 9.754], [-2.021, 10.5, 9.754], [-4.041, 7.0, 9.754], [-6.062, 10.5, 9.754], [10.103, 1.167, 8.386], [8.082, 4.666, 8.386], [6.062, 1.167, 8.386], [6.062, 8.166, 8.386], [4.041, 4.666, 8.386], [2.021, 1.167, 8.386], [4.041, 11.666, 8.386], [2.021, 8.166, 8.386], [0.0, 4.666, 8.386], [14.144, 1.167, 8.386], [0.0, 11.666, 8.386], [-2.021, 8.166, 8.386], [12.124, 4.666, 8.386], [-4.041, 11.666, 8.386], [10.103, 8.166, 8.386], [8.082, 11.666, 8.386], [2.021, 12.833, 7.0], [8.082, 2.333, 7.0], [-2.021, 12.833, 7.0], [6.062, 5.833, 7.0], [4.041, 2.333, 7.0], [-6.062, 12.833, 7.0], [4.041, 9.333, 7.0], [2.021, 5.833, 7.0], [0.0, 2.333, 7.0], [6.062, 12.833, 7.0], [0.0, 9.333, 7.0], [-2.021, 5.833, 7.0], [12.124, 2.333, 7.0], [-4.041, 9.333, 7.0], [10.103, 5.833, 7.0], [8.082, 9.333, 7.0]]}, "structure_after_dft": {"cell_A": [[16.165, 0.0, 0.0], [-8.082, 13.999, 0.0], [0.0, 0.0, 29.17]], "symbols": ["W", "S", "Se", "W", "S", "Se", "W", "S", "Se", "W", "S", "Se", "W", "S", "Se", "W", "S", "Se", "W", "S", "Se", "W", "S", "Se", "W", "S", "Se", "W", "S", "Se", "W", "S", "Se", "W", "S", "Se", "W", "S", "Se", "W", "S", "Se", "W", "S", "Se", "W", "S", "Se", "W", "S", "Se", "W", "S", "Se", "W", "S", "Se", "W", "S", "Se", "W", "S", "Se", "W", "S", "Se", "W", "S", "Se", "W", "S", "Se", "W", "S", "Se", "Te", "Te", "Te", "Te", "Te", "Te", "Te", "Te", "Te", "Te", "Te", "Te", "Te", "Te", "Te", "Te", "Pt", "Pt", "Pt", "Pt", "Pt", "Pt", "Pt", "Pt", "Pt", "Pt", "Pt", "Pt", "Pt", "Pt", "Pt", "Pt", "Te", "Te", "Te", "Te", "Te", "Te", "Te", "Te", "Te", "Te", "Te", "Te", "Te", "Te", "Te", "Te", "Te", "Te", "Te", "Te", "Te", "Te", "Te", "Te", "Te", "Te", "Te", "Te", "Te", "Te", "Te", "Te", "Pt", "Pt", "Pt", "Pt", "Pt", "Pt", "Pt", "Pt", "Pt", "Pt", "Pt", "Pt", "Pt", "Pt", "Pt", "Pt", "Te", "Te", "Te", "Te", "Te", "Te", "Te", "Te", "Te", "Te", "Te", "Te", "Te", "Te", "Te", "Te"], "positions_A": [[6.857, 5.373, 20.499], [6.887, 7.23, 22.045], [6.82, 7.25, 18.817], [5.241, 8.173, 20.561], [5.267, 10.054, 22.073], [5.208, 10.021, 18.848], [3.624, 10.973, 20.563], [3.632, 12.87, 22.046], [3.614, 12.802, 18.819], [2.008, 13.773, 20.501], [2.007, 15.655, 22.002], [2.008, 15.62, 18.769], [0.392, 16.573, 20.462], [0.404, 18.431, 22.001], [0.375, 18.448, 18.768], [10.09, 5.372, 20.462], [10.089, 7.232, 22.004], [10.091, 7.248, 18.771], [8.473, 8.172, 20.483], [8.489, 10.044, 22.006], [8.454, 10.033, 18.775], [6.857, 10.972, 20.496], [6.869, 12.85, 22.006], [6.842, 12.826, 18.775], [5.24, 13.773, 20.484], [5.234, 15.643, 22.004], [5.247, 15.635, 18.771], [3.624, 16.573, 20.463], [3.61, 18.431, 22.002], [3.641, 18.449, 18.769], [13.323, 5.373, 20.501], [13.292, 7.23, 22.047], [13.361, 7.25, 18.82], [11.707, 8.172, 20.485], [11.69, 10.044, 22.007], [11.727, 10.033, 18.776], [10.09, 10.972, 20.458], [10.09, 12.839, 21.982], [10.09, 12.839, 18.749], [8.473, 13.773, 20.457], [8.47, 15.623, 22.006], [8.478, 15.66, 18.775], [6.856, 16.573, 20.484], [6.834, 18.417, 22.046], [6.884, 18.466, 18.819], [16.556, 5.373, 20.563], [16.537, 7.228, 22.117], [16.579, 7.253, 18.897], [14.939, 8.173, 20.564], [14.913, 10.055, 22.075], [14.972, 10.021, 18.851], [13.323, 10.972, 20.498], [13.311, 12.851, 22.007], [13.339, 12.825, 18.776], [11.707, 13.773, 20.458], [11.711, 15.624, 22.006], [11.702, 15.659, 18.775], [10.09, 16.573, 20.496], [10.091, 18.408, 22.073], [10.089, 18.477, 18.849], [19.789, 5.373, 20.562], [19.809, 7.228, 22.115], [19.765, 7.253, 18.895], [18.173, 8.173, 20.613], [18.173, 10.062, 22.117], [18.172, 10.013, 18.897], [16.556, 10.973, 20.564], [16.549, 12.87, 22.047], [16.566, 12.802, 18.82], [14.94, 13.773, 20.485], [14.946, 15.644, 22.004], [14.933, 15.634, 18.771], [13.324, 16.573, 20.483], [13.346, 18.418, 22.045], [13.295, 18.466, 18.817], [12.13, 0.009, 15.238], [10.103, 3.5, 15.247], [8.077, 0.009, 15.238], [8.093, 7.0, 15.239], [6.067, 3.49, 15.239], [4.035, -0.003, 15.231], [6.078, 10.509, 15.23], [4.053, 6.993, 15.228], [2.021, 3.481, 15.23], [0.006, -0.003, 15.231], [2.021, 10.513, 15.228], [-0.012, 6.992, 15.228], [-2.026, 3.49, 15.238], [-2.037, 10.509, 15.23], [-4.052, 7.0, 15.238], [-6.062, 10.506, 15.231], [10.103, 1.17, 13.854], [8.085, 4.665, 13.854], [6.061, 1.166, 13.847], [6.068, 8.166, 13.85], [4.044, 4.661, 13.85], [2.021, 1.163, 13.838], [4.045, 11.671, 13.85], [2.021, 8.166, 13.855], [-0.003, 4.661, 13.85], [14.145, 1.166, 13.846], [-0.003, 11.671, 13.85], [-2.027, 8.166, 13.85], [12.121, 4.665, 13.854], [-4.045, 11.668, 13.839], [10.103, 8.167, 13.847], [8.086, 11.668, 13.838], [2.021, 12.836, 12.514], [8.083, 2.334, 12.513], [-2.022, 12.835, 12.504], [6.065, 5.831, 12.514], [4.042, 2.331, 12.504], [-6.062, 12.832, 12.494], [4.044, 9.334, 12.515], [2.021, 5.83, 12.515], [-0.001, 2.331, 12.504], [6.063, 12.834, 12.504], [-0.002, 9.334, 12.516], [-2.024, 5.831, 12.514], [12.123, 2.334, 12.512], [-4.044, 9.333, 12.504], [10.103, 5.832, 12.513], [8.085, 9.333, 12.504], [12.124, 0.0, 9.926], [10.103, 3.5, 9.926], [8.082, 0.0, 9.926], [8.082, 7.0, 9.926], [6.062, 3.5, 9.926], [4.041, 0.0, 9.926], [6.062, 10.5, 9.926], [4.041, 7.0, 9.926], [2.021, 3.5, 9.926], [0.0, 0.0, 9.926], [2.021, 10.5, 9.926], [0.0, 7.0, 9.926], [-2.021, 3.5, 9.926], [-2.021, 10.5, 9.926], [-4.041, 7.0, 9.926], [-6.062, 10.5, 9.926], [10.103, 1.167, 8.587], [8.082, 4.666, 8.587], [6.062, 1.167, 8.587], [6.062, 8.166, 8.587], [4.041, 4.666, 8.587], [2.021, 1.167, 8.587], [4.041, 11.666, 8.587], [2.021, 8.166, 8.587], [0.0, 4.666, 8.587], [14.144, 1.167, 8.587], [0.0, 11.666, 8.587], [-2.021, 8.166, 8.587], [12.124, 4.666, 8.587], [-4.041, 11.666, 8.587], [10.103, 8.166, 8.587], [8.082, 11.666, 8.587], [2.021, 12.833, 7.199], [8.082, 2.333, 7.199], [-2.021, 12.833, 7.199], [6.062, 5.833, 7.199], [4.041, 2.333, 7.199], [-6.062, 12.833, 7.199], [4.041, 9.333, 7.199], [2.021, 5.833, 7.199], [0.0, 2.333, 7.199], [6.062, 12.833, 7.199], [0.0, 9.333, 7.199], [-2.021, 5.833, 7.199], [12.124, 2.333, 7.199], [-4.041, 9.333, 7.199], [10.103, 5.833, 7.199], [8.082, 9.333, 7.199]]}}], "notes_on_the_results": {"notes": ["the sheet is polar, so its ionisation energy and affinity are those of the side that faces the contact; on the free sheet's far side the vacuum level differs from that side's by +0.71 eV, in r²SCAN"]}, "run_times": ["starting structure from the learned potential PET-MAD (171 atoms): 67 s on 16 vCPUs (AMD EPYC).", "r²SCAN+rVV10 relaxation in our DFT code (171 atoms): 2,797 s on 60 vCPUs (AMD EPYC).", "r²SCAN+rVV10 single point in our DFT code (171 atoms): 293 s on 60 vCPUs (AMD EPYC).", "r²SCAN+rVV10 single points on the whole and its two parts in our DFT code (171 atoms): 660 s on 60 vCPUs (AMD EPYC)."]}